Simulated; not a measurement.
{"formula": "La3Ni2Sn4", "space_group": "C2/m", "property": "orbital make-up of the electronic states", "method": {"name": "r²SCAN, with Löwdin's projections of the states", "program": "our DFT code", "known_error": "In our tests on 61 crystals, our DFT code and VASP agreed within 0.05 eV on a centre and 1 point on a share nine times in ten, but another choice of orbitals often changes a share by 10 to 60% of itself, and typically moves a centre by 0.1 eV, or by 0.3 for an early metal's d and 0.7 for a metal's p."}, "notes": ["Our DFT code projects the states on free atoms' orbitals, made orthogonal by Löwdin's method, and our own script averages over energy, so counts and shares are approximate.", "A shell's centre is the mean energy of the middle 80% of its filled states, over all its element's atoms, and its marks are the means around their 10% and 90% points. Its count includes its share of the bonds, so a formally empty shell has one too.", "Energies are from the Fermi level, and states are counted down to −12 eV, or −17 for La 5d, Sn 5s and Sn 5p. A shell may have gaps between its marks, so its centre is a mean and needn't be a level. Weight in a distant band can pull a mark far out, and the centre too.", "Densities of states are of both spins, and are converged to about 5%, except beside narrow peaks and in dips. Those at the Fermi level are averaged over about 0.1 eV, so beside a steep edge they take in its tail.", "The rest of the states lies in shells that aren't named, such as most elements' outer s, or in no orbital, as between the atoms. Most metals' empty p shells aren't projected on, so their neighbours' counts and shares take in part of that weight.", "The d shell of La is wide enough to take in part of the neighbours' states, so its weight in the filled states and at the Fermi level can be too high.", "The f shell of La is empty in the free atom, so its count is mixed in from other states, and its weight in the filled states and at the Fermi level depends much on the projection.", "These states are calculated without spin–orbit coupling, which would split Sn 5p."], "structure": {"cell": {"a": 11.714, "b": 4.557, "c": 8.808, "beta": 103.62}, "sites": [["La", "2a", 0, 0, 0], ["La", "4i", 0.3767, 0, 0.3117], ["Ni", "4i", 0.2967, 0, 0.6077], ["Sn", "4i", 0.0986, 0, 0.3937], ["Sn", "4i", 0.291, 0, 0.9107]], "relaxed_in": "r²SCAN", "starting_structure": "a calculated one from the Alexandria database"}, "values": {"filled_shells": {"La 5d": {"electrons_per_atom": 2.2, "centre_eV": -2.1, "lower_mark_eV": -6.7, "upper_mark_eV": -0.3}, "La 4f": {"electrons_per_atom": 0.2, "centre_eV": -1.47, "lower_mark_eV": -4.2, "upper_mark_eV": -0.2}, "Ni 3d": {"electrons_per_atom": 8.9, "centre_eV": -1.66, "lower_mark_eV": -2.6, "upper_mark_eV": -0.7}, "Sn 5s": {"electrons_per_atom": 1.4, "centre_eV": -7.38, "lower_mark_eV": -8.7, "upper_mark_eV": -4.0}, "Sn 5p": {"electrons_per_atom": 2.8, "centre_eV": -2.3, "lower_mark_eV": -4.7, "upper_mark_eV": -0.6}}, "states_at_the_fermi_level_per_eV_per_atom": 0.68, "mean_states_per_eV_per_atom_in_ranges_from_the_fermi_level": {"−1.5 to 0 eV": 1.05, "−0.3 to 0 eV": 0.78, "0 to 0.3 eV": 0.57, "0 to 1.5 eV": 0.54}, "shares_at_the_fermi_level_percent": {"La 5d": 39, "Ni 3d": 29, "Sn 5p": 23, "La 4f": 3, "Sn 5s": 1, "the rest": 4}, "states_at_the_fermi_level_per_eV_per_atom_of_its_element": {"La 5d": 0.79, "La 4f": 0.067, "Ni 3d": 0.9, "Sn 5s": 0.021, "Sn 5p": 0.36}}, "ground_state": {"method": "r²SCAN", "program": "our DFT code", "energy_above_hull_meV_per_atom": 32, "magnetic_order": "none"}, "notes_on_the_results": {"notes": ["Within 1.5 eV of the Fermi level the density of states, per eV and atom and averaged over about 0.1 eV, is highest (1.68) at −1.40 eV. It stays above half of that from −2.73 to −0.73 eV, which reaches beyond those 1.5 eV. Within 1.5 eV of the Fermi level it is lowest (0.39) at +0.45 eV."]}, "run_times": {"this_property": ["Our DFT code, r²SCAN single point with density of states (9 atoms, 324 k-points, 2,048-point k-mesh for the density of states): 61 s on 16 vCPUs (AMD EPYC)."]}}